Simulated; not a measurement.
{"formula": "PdSe2", "space_group": "Pbca", "property": "the gap in a hybrid made for molecules, with unscreened exchange at long range", "method": {"name": "a long-range corrected hybrid, starting from the crystal as relaxed in r²SCAN", "program": "dft", "settings": {"hybrid": "LC-wPBE"}, "run_in": "LC-ωPBE", "as_run": ["The DFT code calculated the crystal as relaxed in r²SCAN, with no atom moved, in LC-ωPBE, which has no exact exchange at short range and 100% at long range, on PBE."], "in_general": "CAM-B3LYP (Yanai et al., 2004) and LC-ωPBE (Vydrov and Scuseria, 2006) lack a crystal's screening. Spin–orbit coupling and zero-point motion are left out. Allowing for those, in our tests CAM-B3LYP's gaps were 1 to 3 eV too wide in semiconductors and main-group oxides, and LC-ωPBE's 4 to 5, reaching 5 and 7 with partly filled d shells. CAM-B3LYP was within about 1 eV in alkali halides and alkaline-earth fluorides. The DFT code gives the levels and the moments. Our own scripts find the band edges, taking levels between the k-mesh's points from a like hybrid of shorter range."}, "notes": ["The DFT code calculated the crystal as relaxed in r²SCAN, with no atom moved, in LC-ωPBE, which has no exact exchange at short range and 100% at long range, on PBE."], "values": {"band_gap_by_LC-ωPBE_in_eV": 5.54}, "structure": {"cell": {"a": 5.763, "b": 5.905, "c": 8.142}, "sites": [["Pd", "4a", 0, 0, 0], ["Se", "8c", 0.1113, 0.119, 0.4111]], "relaxed_in": "r²SCAN", "starting_structure": "a measured one from the Crystallography Open Database"}, "notes_on_the_results": {"notes": ["Band gap (LC-ωPBE): 5.54 eV, indirect, from a point near k = (0.25, 0, 0) to a point near k = (0.35, 0.44, 0.03). The least direct gap is 6.12 eV, at a point near k = (0.25, 0, 0). r²SCAN's own gap is 0.36 eV, from Γ to a point near k = (0.35, 0.44, 0.03), and its least direct gap is 0.92 eV. Here k is in the reciprocal axes of the conventional cell."]}, "run_times": {"this_calculation": ["LC-ωPBE single point (12 atoms, 64 k-points): 1.9 min on 16 vCPUs (AMD EPYC).", "The DFT code, double-range-separated hybrid single point with band energies (12 atoms, 64 k-points, bands at 5 k-points): 3.1 min on 16 vCPUs (AMD EPYC).", "Together these used 81 vCPU-minutes."]}}